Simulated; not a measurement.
{"formula": "Sn2OF5", "space_group": "C2/m", "property": "large polarons", "method": {"name": "r²SCAN, by Fröhlich's model and Feynman's solution of it, from the band masses, the Born charges and the vibrations at Γ", "program": "dft", "known_error": "In our tests on six simple semiconductors and halides, the electrons' coupling lay within 20% of the value that follows from measurements in five (listed by Devreese, arXiv:cond-mat/0004497) and was half of it in CuCl (whose measured phonon we took from memory), and holes, edges of d or f bands and compounds of Pb, Bi or Po weren't tested."}, "notes": ["Spin–orbit coupling is left out. Where the edge is made of the p, d or f levels of Sn, it can change a mass severalfold, and the other values change with the mass.", "Masses are in electron masses, at the polar phonons' energy from each band edge, and α is the Fröhlich coupling. The model leaves out short-range forces, which can trap a carrier whatever its α.", "Here k is in the reciprocal vectors of the cell that is given.", "The remaining notes are on the crystal's structure and ground state.", "The gap of a halide in r²SCAN is typically 25 to 35% too narrow, by our tests."], "caution": "Some of these results are doubtful; see the notes after them.", "values": {"electron_frohlich_coupling": 3.82, "electron_polaron_binding_meV": 156, "electron_polaron_mass_m_e": 1.2, "hole_frohlich_coupling": 8.7, "hole_polaron_binding_meV": null, "hole_polaron_mass_m_e": null, "mean_longitudinal_polar_phonon_meV": 39}, "structure": {"cell": {"a": 9.185, "b": 6.685, "c": 8.33, "beta": 116.46}, "sites": [["Sn", "2a", 0, 0, 0], ["Sn", "2c", 0, 0, 0.5], ["Sn", "4i", 0.4718, 0, 0.1759], ["O", "4g", 0, 0.3053, 0], ["F", "4i", 0.1038, 0, 0.2609], ["F", "4i", 0.2225, 0, -0.0014], ["F", "4i", 0.2994, 0, 0.6473], ["F", "8j", 0.087, 0.2908, 0.7001]], "relaxed_in": "r²SCAN", "starting_structure": "a measured one from the Crystallography Open Database"}, "ground_state": {"method": "r²SCAN", "program": "dft", "energy_above_hull_meV_per_atom": 0, "magnetic_order": "none"}, "notes_on_the_results": {"notes": ["ε∞ is 2.88 and ε₀ is 13.5, and 1/ε∞ − 1/ε₀, as a mean over directions, is 0.273. The longitudinal polar modes that screen most lie between 17 and 83 meV. One mean stands for them only roughly.", "Electrons, at the zone-boundary point k = (0, 0, 0.5): the conductivity mass is 0.50, and α uses ⟨√m⟩² = 0.50. Summed over the polar modes, α is 3.82, and with a mean phonon of 39 meV the length √(ħ/2mω) is 14.0 Å. The polaron is bound by 156 meV, and its mass is 1.2.", "Holes, at a point near k = (0.01, 0.6, 0.48): the conductivity mass is 2.1, and α uses ⟨√m⟩² = 2.6. Summed over the polar modes, α is 8.70, and with a mean phonon of 38 meV the length √(ħ/2mω) is 6.2 Å. The polaron is bound by 419 meV, and its mass is 280. With the band's anisotropy, the coupling is taken to add to the polaron's mass as α = 10.41 would in a round band. By direction and band, the masses run from about 1.1 to 11 or more, so one mass stands for them only roughly. The polaron's binding and mass count as no value, since so strongly coupled a carrier may well trap itself and hop, which a large polaron's model doesn't describe."]}, "run_times": {"this_property": ["r²SCAN DFPT Γ-point phonons, permittivity and Born charges with their ground state (16 atoms, 48 k-points, 384-point k-mesh for the field's response in a reduced basis): 8.2 min on 16 vCPUs (AMD EPYC).", "r²SCAN single point with band energies, 2 runs (16 atoms, 48 k-points): 7 s (bands at 105 k-points) and 30 s (bands at 393 k-points) on 16 vCPUs.", "r²SCAN single point with band energies (16 atoms, 48 k-points, bands at 1 k-point): 5 s on 4 vCPUs (AMD EPYC).", "Together these used 2.4 vCPU-hours."]}}